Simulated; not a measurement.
{"formula": "Ca2ScPuO6", "space_group": "P2_1/c", "property": "relaxed structure and formation energy", "method": {"name": "r²SCAN", "program": "dft", "known_error": "On compounds of Pa to Cm in our tests, with or without rVV10, it missed over 50 measured formation enthalpies by 0.07 to 0.08 eV per atom and 147 volumes by 2.2% on average."}, "notes": ["A learned potential took the relaxation's first steps, and DFT finished it. No distortion of lower symmetry was looked for, except any that an order of spins or orbitals brings, so the crystal may be unstable against one.", "The values with spin–orbit coupling rest on a further run, with no atom moved and the spins started along c. All the others leave it out. With Pa to Cm we haven't tested the coupling's effect on the formation energy against measurement, and it can differ much between functionals and between programs.", "The hull is built from a list of measured and predicted phases of these elements, in the same method. Most of those were relaxed by a learned potential and then loosely by DFT, which in a few left the potential's cell as it was.", "In our tests the cohesive energies of 22 transition metals missed by 0.4 eV per atom on average, and a compound carries its elements' errors in proportion.", "In our tests the cohesive energies of Th to Cm missed by up to 1 eV per atom.", "The density takes Pu's mass number as 244.", "A label such as O1 counts that element's sites, in the structure's order.", "Our list of phases has no other structure of this formula, so none was compared.", "A partly filled 5f shell has several states in r²SCAN, and a calculation can end in one that is up to 0.1 eV per atom above the lowest, with another gap and another ranking of the magnetic orders.", "The moments on plutonium are the spins alone, without the orbital moment, which opposes the spin and is usually as large or larger. The real moments on plutonium, and their order, may be quite different, or they may vanish.", "Plutonium has no stable isotope, so this crystal is radioactive.", "r²SCAN can choose the wrong magnetic order, or give one to a crystal that really has none."], "caution": "Some of these results are doubtful; see the notes after them.", "values": {"formation_energy_eV_per_atom": -3.382, "energy_above_hull_meV_per_atom": 21, "cohesive_energy_eV_per_atom": 6.23, "band_gap_eV": 1.29, "gap_is_direct": true, "least_direct_gap_eV": 1.29, "density_g_per_cm3": 5.87, "volume_Å3_per_atom": 13.16, "magnetic_order": "ferromagnetic", "kind_of_order_is_decided_in_this_method": false, "net_moment_μB_per_formula_unit": 3.0, "formation_energy_with_spin_orbit_eV_per_atom": -3.42, "band_gap_with_spin_orbit_eV": 1.28, "dimensions_of_bonding": 3, "is_polar": false, "nearest_neighbours_Å": {"Sc–O": 2.11, "Pu–O": 2.12, "Ca–O": 2.33}, "neighbours": {"Ca": "8 O at 2.33 to 2.92 Å [1 more O at 3.41 Å]", "Sc": "6 O (2 at 2.11 and 4 at 2.12 Å) [ScO₆ octahedron]", "Pu": "6 O (2 at 2.12, 2 at 2.13 and 2 at 2.15 Å) [PuO₆ octahedron, angles 87 to 93°]", "O1": "1 Sc at 2.12 Å, 1 Pu at 2.12 Å and 3 Ca (1 at 2.36, 1 at 2.65 and 1 at 2.89 Å)", "O2": "1 Sc at 2.11 Å, 1 Pu at 2.13 Å and 3 Ca (1 at 2.35, 1 at 2.64 and 1 at 2.92 Å)", "O3": "1 Sc at 2.12 Å, 1 Pu at 2.15 Å and 2 Ca at 2.33 and 2.42 Å"}, "shortest_distances_of_other_pairs_Å": {"Ca–Sc": 3.28, "Ca–Pu": 3.29, "Ca–Ca": 3.92}, "lowest_mixture_of_other_formulas": [{"formula": "Ca2Pu2O7", "space_group": "P-1", "share_of_atoms": 0.55, "formation_energy_eV_per_atom": -3.253, "structure_is_by_analogy": true}, {"formula": "CaSc2O4", "space_group": "Pnma", "share_of_atoms": 0.35, "formation_energy_eV_per_atom": -3.692, "structure_is_from": "the Materials Project"}, {"formula": "CaO", "space_group": "Fm-3m", "share_of_atoms": 0.1, "formation_energy_eV_per_atom": -3.219, "structure_is_from": "the Materials Project"}], "energy_above_that_mixture_meV_per_atom": 21}, "structure": {"cell": {"a": 5.608, "b": 5.809, "c": 9.807, "beta": 124.52}, "sites": [["Ca", "4e", 0.2342, 0.0543, 0.7494], ["Sc", "2a", 0, 0, 0], ["Pu", "2d", 0.5, 0, 0.5], ["O", "4e", 0.1359, 0.2, 0.4398], ["O", "4e", 0.2408, 0.699, 0.4389], ["O", "4e", 0.3618, 0.0475, 0.2479]], "relaxed_in": "r²SCAN", "before_relaxation": {"source": "a calculated one from the Alexandria database", "space_group": "P2_1/c", "cell": {"a": 5.652, "b": 5.845, "c": 9.89, "beta": 124.61}, "sites": [["Ca", "4e", 0.2352, 0.0523, 0.7492], ["Sc", "2a", 0, 0, 0], ["Pu", "2d", 0.5, 0, 0.5], ["O", "4e", 0.1385, 0.1992, 0.4416], ["O", "4e", 0.2413, 0.6995, 0.4396], ["O", "4e", 0.3604, 0.0461, 0.2488]]}}, "notes_on_the_results": {"notes": ["Another state ties with parallel spins, which are shown by convention.", "Through its 8 O, Ca shares faces with 1 Sc and 1 Pu, edges with 4 Ca, 2 Sc and 2 Pu, and corners with 6 Ca, 1 Sc and 1 Pu. Through its 6 O, Sc shares faces with 2 Ca, edges with 4 Ca, and corners with 2 Ca and 6 Pu. Through its 6 O, Pu shares faces with 2 Ca, edges with 4 Ca, and corners with 2 Ca and 6 Sc.", "The formation energy is relative to fcc Ca, hcp Sc (ferromagnetic in r²SCAN, unlike the real metal; the moments lower that metal by about 40 meV per Sc atom), distorted δ-Pu (not its usual form, antiferromagnetic in r²SCAN, unlike the real metal) and O₂ molecules.", "The magnetic order is undecided, since the lowest states are too close to rank with confidence.", "The band gap is direct, at the zone-boundary point k = (0.5, 0, 0). Both edges of the gap belong to the majority spin. The valence bands are as high at a point near k = (0.31, 0, −0.72), to within 0.01 eV. r²SCAN puts the filled 5f levels of plutonium too high and the empty ones too low, so the real gap may be much wider than r²SCAN's, as it was by 1.5 to 2 eV in our tests of three dioxides. Here k is in the reciprocal axes of the conventional cell."]}, "run_times": {"relaxation_and_ground_state": ["The learned potential PET-OMat, first guess at the structure, which DFT may not use (20 atoms): 9 s on 4 vCPUs (Intel Xeon).", "r²SCAN single point, 6 runs (20 atoms): from 29 s (24 k-points, light settings) to 4.3 min (36 k-points, spin-polarised) on 4 vCPUs (Intel Xeon), summing to 12 min.", "r²SCAN single point, 17 runs (spin-polarised): from 28 s (40 atoms, 12 k-points, light settings) to 4.0 min (40 atoms, 80 k-points) on 16 vCPUs, summing to 30 min.", "r²SCAN relaxation (20 atoms, 36 k-points, spin-polarised, 7 steps): 2.8 min on 16 vCPUs (Intel Xeon).", "r²SCAN single point with band energies, 4 runs (20 atoms, spin-polarised): from 50 s (24 k-points, bands at 15 k-points) to 2.7 min (160 k-points, bands at 33 k-points) on 16 vCPUs, summing to 6.1 min.", "r²SCAN+SOC single point with band energies (20 atoms, 24 k-points, bands at 15 k-points): 2.8 min on 16 vCPUs (Intel Xeon).", "Together these used 12 vCPU-hours."]}}